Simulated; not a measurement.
{"material": "Zr₃In on AlGaN₂(0001)", "family": "contacts to nitride semiconductors", "design": {"semiconductor": "AlGaN2", "face": "(0001)", "contact": "Zr3In"}, "name": "Zr₃In on AlGaN₂(0001)", "semiconductor": "AlGaN2", "semiconductor_face": "(0001)", "contact": "Zr3In", "contact_structure": "relaxed from COD 1539279", "contact_space_group": "Pm-3m", "spin": "none, so any magnetic order is left out", "terminating_element": null, "segregated_element": null, "method": "Periodic cells of alternating semiconductor and contact, each with two interfaces and its own orientation of the contact, which takes the strain. The learned potential PET-MAD chose each cell's endings and arrangement. Our DFT code then relaxed all but the semiconductor's middle in r²SCAN (PAW, 480 eV). A barrier joins r²SCAN's Fermi level to the bulk's HSE06 band edges through the electrostatic potential in that middle, with spin–orbit coupling in the valence edge. It is the named face's, and the interface energy is the mean of that face's and the opposite one's. The interface energy is against the bulk semiconductor and the strained contact, whose strain energy is the learned potential's, at the chemical potentials given, which are in the middle of any range that is left free, and against the pure element for any added atoms. That with no reservoir has each cell at the potentials that favour it least, of those that the two crystals allow with the difference between the two mixed elements held as given. A relaxation has settled once its forces are under 0.12 eV/Å and the next step promises under 0.03 eV, or once they are under 0.35 eV/Å and two steps have gained under 0.03 eV.", "check_against_measurements": {"summary": "This method failed its comparison with measurements on such contacts. Against published electron barriers of 13 contacts on GaN and AlN, it was 1.16 eV off (root mean square), though studies of n-type and p-type layers differ by more than that among themselves. Within one study, the difference between two contacts was 1.00 eV off, which is worse than the 0.42 eV of predicting none. AlGaN₂, BN, most compounds and interface energies are unchecked. That comparison came before the search was made to favour stoichiometric faces, and a rerun of most of its cases was still worse than predicting none. The calculated gaps of GaN and AlN are 3.15 and 5.61 eV, against a measured 3.43 (Liu et al., MRS Proceedings) and 6.02 (Physical Review B 82, 075208, 2010). So these values are this method's, and aren't known to be a real contact's.", "properties": {}}, "notes": ["across this face the ordered alloy is a stack of pure planes, and each face is tried with only three of its four endings, so which parent compound's layer the contact meets, and a surplus of up to a plane, needn't be a preference", "on this polar face the barrier is rough, as the potential's slope in the semiconductor's middle is followed in a straight line to the face", "every interface is clean and at 0 K; the search lets the outer 3 to 4 Å of each crystal mix, which for a reactive metal can take up most or all of the contact, as that may be only 11 Å thick", "the search is short and can miss the lowest arrangement, and the barriers have no image lowering or band bending", "the k-mesh is shifted to leave out the zone's centre, so states at a band's very edge aren't sampled; a negative barrier means that the Fermi level lies in the band, and its size is rough", "VASP supplied the band edges' small steps from the k-mesh to the true extrema, and the spin–orbit shift", "the two mixed elements' chemical potentials differ as the energies of formation of AlN and GaN do, or as nearly as the contact allows", "in choosing the cells, any more or less N than a stoichiometric face has was priced at whichever end of the semiconductor's range of chemical potentials favours it least", "AlGaN₂ is an ordered crystal, which stands for the alloy with equal parts", "the search could add or remove outer atoms, so the element that meets the contact needn't be the one that usually ends this face"], "caution": "Some of these results are doubtful; see the notes after them.", "electron_barrier_eV": 1.36, "hole_barrier_eV": 2.82, "hse06_band_gap_eV": 4.18, "interface_energy_J_per_m2": -1.03, "interface_energy_with_no_reservoir_J_per_m2": -0.34, "values_are": "means over the cells", "cells_without_a_result": 0, "barrier_standard_error_eV": 0.19, "barrier_standard_error_is": "from the 0.27 eV by which such a contact's cells usually scatter", "chemical_potentials_against_the_elements_eV": {"Al": -2.6, "Ga": -0.65, "N": -0.65, "Zr": -0.2, "In": -0.61}, "cells": [{"contact_face": "(111)", "contact_strains_percent": [-0.4, -0.4], "area_angstrom2": 34.3, "formula": "Al16Ga16In6N36Zr18", "electron_barrier_eV": 1.17, "hole_barrier_eV": 3.01, "interface_energy_J_per_m2": -1.09, "rough_electron_barrier_at_the_opposite_face_eV": 0.28, "k_mesh": [6, 6, 1], "largest_force_eV_per_angstrom": 0.105, "relaxation_settled": true, "thickest_mixed_layer_angstrom": 1.9, "contact_atoms": 24, "contact_atoms_over_3.6_angstrom_from_the_semiconductors": 10, "structure_from_the_learned_potential": {"lattice_angstrom": [[6.291, 0.0, 0.0], [-3.145, 5.448, 0.0], [-0.356, 0.227, 36.521]], "species": ["Zr", "Zr", "Zr", "In", "N", "In", "Zr", "Zr", "Zr", "N", "N", "N", "N", "Ga", "Ga", "Ga", "Ga", "N", "N", "N", "N", "Al", "Al", "Al", "Al", "N", "N", "N", "N", "Ga", "Ga", "Ga", "Ga", "N", "N", "N", "N", "Al", "Al", "Al", "Al", "N", "N", "N", "N", "Ga", "Ga", "Ga", "Ga", "N", "N", "N", "N", "Al", "Al", "Al", "Al", "N", "N", "N", "N", "Ga", "Ga", "Ga", "Ga", "Al", "Al", "N", "N", "N", "N", "Al", "Al", "N", "N", "Zr", "Zr", "Zr", "N", "In", "Zr", "In", "Zr", "Zr", "In", "Zr", "Zr", "Zr", "In", "Zr", "Zr", "Zr"], "cartesian_positions_angstrom": [[3.152, 0.052, -15.11], [4.674, 2.685, -15.11], [1.625, 2.692, -15.117], [3.152, 5.442, -14.942], [3.146, 1.81, -13.713], [0.008, 3.627, -12.835], [1.634, 0.937, -12.325], [4.663, 0.936, -12.325], [3.149, 3.559, -12.324], [3.144, 5.446, -10.678], [1.642, 2.682, -10.579], [4.647, 2.682, -10.579], [3.144, 0.079, -10.578], [1.544, 4.521, -9.88], [-0.0, 1.849, -9.879], [-1.544, 4.521, -9.878], [3.146, 1.814, -9.7], [1.569, 4.537, -7.948], [0.001, 1.819, -7.947], [-1.568, 4.538, -7.947], [3.146, 1.815, -7.815], [3.145, 5.447, -7.336], [-1.563, 2.729, -7.296], [1.563, 2.73, -7.295], [0.0, 5.436, -7.295], [-0.001, 0.001, -5.46], [-1.567, 2.729, -5.433], [3.144, -0.007, -5.432], [1.564, 2.729, -5.432], [1.575, 4.543, -4.745], [3.145, 1.817, -4.753], [-1.576, 4.542, -4.744], [-0.001, 1.814, -4.744], [1.573, 4.54, -2.798], [3.145, 1.816, -2.798], [-1.573, 4.54, -2.798], [0.0, 1.816, -2.798], [0.0, 0.0, -2.226], [-1.573, 2.724, -2.226], [3.145, 0.0, -2.226], [1.573, 2.724, -2.226], [0.0, 0.0, -0.334], [-1.573, 2.724, -0.334], [3.145, 0.0, -0.334], [1.573, 2.724, -0.334], [1.573, 4.54, 0.334], [3.145, 1.816, 0.334], [-1.573, 4.54, 0.334], [0.0, 1.816, 0.334], [1.573, 4.54, 2.3], [3.145, 1.816, 2.3], [-1.573, 4.54, 2.3], [0.0, 1.816, 2.3], [0.0, 0.0, 2.872], [-1.573, 2.724, 2.872], [3.145, 0.0, 2.872], [1.573, 2.724, 2.872], [0.027, -0.017, 4.78], [-1.576, 2.719, 4.789], [3.146, 0.006, 4.788], [1.547, 2.74, 4.768], [1.587, 4.554, 5.418], [3.112, 1.835, 5.389], [-1.552, 4.528, 5.432], [-0.003, 1.796, 5.418], [3.208, 0.076, 7.916], [4.681, 2.629, 7.916], [1.602, 4.586, 7.381], [-0.029, 1.763, 7.381], [3.054, 1.865, 7.355], [-1.503, 4.498, 7.534], [1.461, 2.785, 7.977], [3.175, 5.428, 8.041], [1.0, 3.054, 9.765], [-2.906, 5.313, 9.909], [-1.045, 4.233, 10.41], [0.511, 1.556, 11.124], [2.057, 4.23, 11.119], [6.313, 3.619, 12.25], [3.678, 1.507, 10.569], [4.429, 2.935, 13.305], [2.862, 5.616, 13.798], [1.272, 2.905, 13.903], [-0.329, 5.594, 13.306], [-0.399, 3.875, 16.182], [4.313, 1.153, 16.161], [1.216, 1.127, 16.341], [2.784, 3.848, 16.343], [2.798, 2.034, 18.851], [-1.927, 4.761, 18.836], [1.208, 4.769, 18.808], [-0.367, 2.041, 18.807]]}, "structure_relaxed_in_r2scan": {"lattice_angstrom": [[6.291, 0.0, 0.0], [-3.145, 5.448, 0.0], [-0.465, 0.275, 36.582]], "species": ["Zr", "Zr", "Zr", "In", "N", "In", "Zr", "Zr", "Zr", "N", "N", "N", "N", "Ga", "Ga", "Ga", "Ga", "N", "N", "N", "N", "Al", "Al", "Al", "Al", "N", "N", "N", "N", "Ga", "Ga", "Ga", "Ga", "N", "N", "N", "N", "Al", "Al", "Al", "Al", "N", "N", "N", "N", "Ga", "Ga", "Ga", "Ga", "N", "N", "N", "N", "Al", "Al", "Al", "Al", "N", "N", "N", "N", "Ga", "Ga", "Ga", "Ga", "Al", "Al", "N", "N", "N", "N", "Al", "Al", "N", "N", "Zr", "Zr", "Zr", "N", "In", "Zr", "In", "Zr", "Zr", "In", "Zr", "Zr", "Zr", "In", "Zr", "Zr", "Zr"], "cartesian_positions_angstrom": [[3.174, 0.042, -15.223], [4.695, 2.676, -15.223], [1.638, 2.685, -15.268], [3.168, 5.434, -15.064], [3.145, 1.815, -13.796], [0.019, 3.62, -12.96], [1.633, 0.951, -12.34], [4.653, 0.945, -12.332], [3.137, 3.557, -12.34], [3.14, 5.45, -10.631], [1.644, 2.682, -10.537], [4.639, 2.684, -10.548], [3.14, 0.088, -10.548], [1.54, 4.525, -9.906], [-0.004, 1.851, -9.906], [-1.55, 4.526, -9.905], [3.142, 1.817, -9.699], [1.566, 4.54, -7.93], [-0.004, 1.821, -7.93], [-1.572, 4.539, -7.93], [3.143, 1.817, -7.791], [3.142, 5.45, -7.346], [-1.564, 2.732, -7.303], [1.559, 2.732, -7.304], [-0.003, 5.436, -7.303], [-0.002, 0.001, -5.447], [-1.567, 2.729, -5.419], [3.144, -0.008, -5.419], [1.564, 2.729, -5.42], [1.574, 4.542, -4.753], [3.144, 1.817, -4.763], [-1.577, 4.542, -4.752], [-0.001, 1.813, -4.753], [1.573, 4.54, -2.798], [3.145, 1.816, -2.798], [-1.573, 4.54, -2.798], [0.0, 1.816, -2.798], [0.0, 0.0, -2.226], [-1.573, 2.724, -2.226], [3.145, 0.0, -2.226], [1.573, 2.724, -2.226], [0.0, 0.0, -0.334], [-1.573, 2.724, -0.334], [3.145, 0.0, -0.334], [1.573, 2.724, -0.334], [1.573, 4.54, 0.334], [3.145, 1.816, 0.334], [-1.573, 4.54, 0.334], [0.0, 1.816, 0.334], [1.573, 4.54, 2.3], [3.145, 1.816, 2.3], [-1.573, 4.54, 2.3], [0.0, 1.816, 2.3], [0.0, 0.0, 2.872], [-1.573, 2.724, 2.872], [3.145, 0.0, 2.872], [1.573, 2.724, 2.872], [0.029, -0.016, 4.767], [-1.575, 2.719, 4.769], [3.149, 0.005, 4.769], [1.548, 2.739, 4.753], [1.587, 4.553, 5.43], [3.115, 1.834, 5.405], [-1.547, 4.525, 5.453], [-0.004, 1.798, 5.43], [3.201, 0.079, 7.955], [4.678, 2.638, 7.955], [1.598, 4.584, 7.374], [-0.025, 1.774, 7.374], [3.062, 1.865, 7.353], [-1.504, 4.501, 7.481], [1.477, 2.78, 7.989], [3.183, 5.428, 8.035], [1.046, 3.03, 9.781], [-2.869, 5.29, 9.883], [-0.968, 4.193, 10.402], [0.591, 1.503, 11.108], [2.141, 4.188, 11.108], [6.402, 3.57, 12.276], [3.744, 1.472, 10.579], [4.462, 2.931, 13.24], [2.881, 5.604, 13.764], [1.351, 2.855, 13.922], [-0.305, 5.57, 13.24], [-0.475, 3.91, 16.123], [4.175, 1.225, 16.024], [1.102, 1.168, 16.34], [2.688, 3.915, 16.339], [2.767, 2.039, 18.777], [-1.941, 4.757, 18.868], [1.195, 4.778, 18.764], [-0.392, 2.032, 18.765]]}}, {"contact_face": "(111)", "contact_strains_percent": [-0.4, -0.4], "area_angstrom2": 34.3, "formula": "Al16Ga16In5N36Zr19", "electron_barrier_eV": 1.55, "hole_barrier_eV": 2.63, "interface_energy_J_per_m2": -0.98, "rough_electron_barrier_at_the_opposite_face_eV": -0.49, "k_mesh": [6, 6, 1], "largest_force_eV_per_angstrom": 0.073, "relaxation_settled": true, "thickest_mixed_layer_angstrom": 1.9, "contact_atoms": 24, "contact_atoms_over_3.6_angstrom_from_the_semiconductors": 10, "structure_from_the_learned_potential": {"lattice_angstrom": [[6.291, 0.0, 0.0], [-3.145, 5.448, 0.0], [-0.037, -1.731, 36.472]], "species": ["In", "Zr", "Zr", "Zr", "N", "Zr", "Zr", "Zr", "Zr", "N", "N", "N", "N", "Ga", "Ga", "Ga", "Ga", "N", "N", "N", "N", "Al", "Al", "Al", "Al", "N", "N", "N", "N", "Ga", "Ga", "Ga", "Ga", "N", "N", "N", "N", "Al", "Al", "Al", "Al", "N", "N", "N", "N", "Ga", "Ga", "Ga", "Ga", "N", "N", "N", "N", "Al", "Al", "Al", "Al", "N", "N", "N", "N", "Ga", "Ga", "Ga", "Ga", "N", "N", "Al", "Al", "N", "N", "Al", "Al", "N", "N", "Zr", "In", "Zr", "Zr", "N", "Zr", "Zr", "Zr", "In", "In", "Zr", "Zr", "Zr", "In", "Zr", "Zr", "Zr"], "cartesian_positions_angstrom": [[1.734, 4.446, -15.073], [0.059, 1.774, -14.981], [-1.483, 4.543, -14.973], [3.195, 1.733, -14.974], [3.082, 0.032, -13.574], [0.01, 3.669, -12.364], [4.69, 0.876, -12.364], [3.14, 3.631, -12.356], [1.577, 0.901, -12.276], [4.718, 2.722, -10.634], [1.571, 2.724, -10.618], [3.144, 5.447, -10.618], [0.001, 5.446, -10.594], [-0.01, 1.82, -9.833], [1.577, 4.537, -9.832], [-1.575, 4.529, -9.827], [3.152, 1.822, -9.826], [-0.001, 1.816, -7.924], [1.574, 4.539, -7.923], [3.148, 1.817, -7.923], [-1.573, 4.537, -7.923], [3.145, 5.447, -7.3], [1.573, 2.724, -7.3], [0.001, 5.447, -7.301], [4.718, 2.724, -7.295], [-0.001, 0.001, -5.446], [-1.574, 2.725, -5.442], [3.144, 0.001, -5.447], [1.571, 2.725, -5.446], [1.572, 4.541, -4.741], [3.144, 1.817, -4.741], [-1.574, 4.542, -4.741], [-0.0, 1.817, -4.74], [1.573, 4.54, -2.798], [3.145, 1.816, -2.798], [-1.573, 4.54, -2.798], [0.0, 1.816, -2.798], [0.0, 0.0, -2.226], [-1.573, 2.724, -2.226], [3.145, 0.0, -2.226], [1.573, 2.724, -2.226], [0.0, 0.0, -0.334], [-1.573, 2.724, -0.334], [3.145, 0.0, -0.334], [1.573, 2.724, -0.334], [1.573, 4.54, 0.334], [3.145, 1.816, 0.334], [-1.573, 4.54, 0.334], [0.0, 1.816, 0.334], [1.573, 4.54, 2.3], [3.145, 1.816, 2.3], [-1.573, 4.54, 2.3], [0.0, 1.816, 2.3], [0.0, 0.0, 2.872], [-1.573, 2.724, 2.872], [3.145, 0.0, 2.872], [1.573, 2.724, 2.872], [-0.012, -0.001, 4.787], [-1.574, 2.754, 4.784], [3.155, -0.001, 4.787], [1.572, 2.692, 4.763], [1.572, 4.496, 5.392], [3.158, 1.824, 5.42], [-1.574, 4.57, 5.422], [-0.014, 1.824, 5.42], [3.19, 1.815, 7.387], [-0.046, 1.816, 7.387], [3.044, 5.453, 7.896], [0.101, 5.453, 7.895], [1.572, 4.416, 7.363], [-1.573, 4.631, 7.497], [4.717, 2.766, 7.996], [1.572, 2.589, 8.034], [-1.573, 3.054, 9.825], [1.574, 2.107, 9.875], [-1.572, 5.321, 10.434], [1.572, 5.403, 10.572], [-0.013, 2.667, 11.143], [3.161, 2.667, 11.144], [-1.565, 4.136, 12.289], [-0.03, 5.43, 13.324], [3.187, 5.432, 13.325], [4.722, 2.692, 13.925], [1.578, 2.683, 13.815], [-1.564, 4.637, 16.194], [-0.002, 1.863, 16.366], [3.153, 1.865, 16.363], [1.581, 4.652, 16.181], [4.715, 0.97, 18.905], [3.15, 3.725, 18.804], [0.005, 3.707, 18.823], [1.563, 0.943, 18.83]]}, "structure_relaxed_in_r2scan": {"lattice_angstrom": [[6.291, 0.0, 0.0], [-3.145, 5.448, 0.0], [-0.132, -1.595, 36.404]], "species": ["In", "Zr", "Zr", "Zr", "N", "Zr", "Zr", "Zr", "Zr", "N", "N", "N", "N", "Ga", "Ga", "Ga", "Ga", "N", "N", "N", "N", "Al", "Al", "Al", "Al", "N", "N", "N", "N", "Ga", "Ga", "Ga", "Ga", "N", "N", "N", "N", "Al", "Al", "Al", "Al", "N", "N", "N", "N", "Ga", "Ga", "Ga", "Ga", "N", "N", "N", "N", "Al", "Al", "Al", "Al", "N", "N", "N", "N", "Ga", "Ga", "Ga", "Ga", "N", "N", "Al", "Al", "N", "N", "Al", "Al", "N", "N", "Zr", "In", "Zr", "Zr", "N", "Zr", "Zr", "Zr", "In", "In", "Zr", "Zr", "Zr", "In", "Zr", "Zr", "Zr"], "cartesian_positions_angstrom": [[1.784, 4.433, -15.051], [0.07, 1.79, -14.959], [-1.41, 4.535, -15.026], [3.283, 1.727, -14.984], [3.062, 0.054, -13.575], [0.004, 3.674, -12.379], [4.687, 0.867, -12.362], [3.134, 3.643, -12.355], [1.575, 0.909, -12.293], [4.715, 2.726, -10.575], [1.561, 2.724, -10.57], [3.139, 5.456, -10.567], [-0.008, 5.453, -10.558], [-0.012, 1.823, -9.845], [1.568, 4.541, -9.86], [-1.581, 4.538, -9.851], [3.143, 1.826, -9.848], [-0.006, 1.819, -7.892], [1.569, 4.542, -7.901], [3.141, 1.82, -7.896], [-1.578, 4.542, -7.897], [3.14, 5.45, -7.314], [1.568, 2.728, -7.313], [-0.004, 5.45, -7.317], [4.713, 2.727, -7.31], [-0.003, 0.001, -5.428], [-1.575, 2.726, -5.426], [3.143, 0.001, -5.43], [1.57, 2.726, -5.427], [1.57, 4.542, -4.752], [3.143, 1.817, -4.752], [-1.575, 4.542, -4.752], [-0.002, 1.817, -4.752], [1.573, 4.54, -2.798], [3.145, 1.816, -2.798], [-1.573, 4.54, -2.798], [0.0, 1.816, -2.798], [0.0, 0.0, -2.226], [-1.573, 2.724, -2.226], [3.145, 0.0, -2.226], [1.573, 2.724, -2.226], [0.0, 0.0, -0.334], [-1.573, 2.724, -0.334], [3.145, 0.0, -0.334], [1.573, 2.724, -0.334], [1.573, 4.54, 0.334], [3.145, 1.816, 0.334], [-1.573, 4.54, 0.334], [0.0, 1.816, 0.334], [1.573, 4.54, 2.3], [3.145, 1.816, 2.3], [-1.573, 4.54, 2.3], [0.0, 1.816, 2.3], [0.0, 0.0, 2.872], [-1.573, 2.724, 2.872], [3.145, 0.0, 2.872], [1.573, 2.724, 2.872], [-0.008, -0.008, 4.762], [-1.572, 2.748, 4.762], [3.155, -0.008, 4.762], [1.573, 2.69, 4.744], [1.573, 4.494, 5.419], [3.159, 1.814, 5.434], [-1.572, 4.564, 5.455], [-0.012, 1.814, 5.434], [3.188, 1.798, 7.37], [-0.04, 1.797, 7.37], [3.051, 5.436, 7.967], [0.097, 5.436, 7.968], [1.574, 4.418, 7.364], [-1.571, 4.602, 7.456], [4.72, 2.749, 8.002], [1.574, 2.586, 8.031], [-1.57, 3.025, 9.828], [1.574, 2.09, 9.847], [-1.57, 5.307, 10.423], [1.577, 5.38, 10.582], [-0.006, 2.641, 11.122], [3.156, 2.643, 11.123], [-1.57, 4.093, 12.302], [-0.047, 5.458, 13.259], [3.197, 5.454, 13.265], [4.72, 2.65, 13.934], [1.576, 2.714, 13.779], [-1.565, 4.755, 16.126], [0.015, 2.014, 16.349], [3.128, 2.024, 16.358], [1.578, 4.845, 16.056], [4.713, 1.036, 18.832], [3.16, 3.786, 18.75], [0.039, 3.746, 18.759], [1.566, 0.972, 18.832]]}}], "notes_on_the_results": {"notes": ["in cells 1 and 2 the two interfaces together hold much more N than the semiconductor's formula gives, as the search could add and remove atoms; a real contact with less N to draw on could have another barrier", "in all of its cells the two crystals have mixed, so the interface isn't abrupt: the barrier there is that of the mixed layer found, and not of the contact's own crystal and face, and the interface energy includes the heat of that reaction, as far as this thin cell and short search let it go", "the search could add or remove atoms at the chemical potentials given, as if from a reservoir, and the interface energy includes what that gained; had the two crystals been their only source, with pure elements left over or the alloy's proportions shifted, the same cells would give −0.34 J/m², or less if those elements reacted in turn"]}, "run_times": ["structure search with the learned potential PET-MAD, 2 runs (92 atoms): 540 to 676 s each on 16 vCPUs (AMD EPYC).", "r²SCAN relaxation in our DFT code, 2 runs (92 atoms): 198 to 202 s each on 16 vCPUs (AMD EPYC).", "r²SCAN single point in our DFT code (92 atoms): 242 s on 16 vCPUs (AMD EPYC).", "r²SCAN single point in our DFT code (92 atoms): 113 s on 16 vCPUs (AMD EPYC)."]}